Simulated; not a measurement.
{"formula": "N2O3", "space_group": "P2_12_12_1", "property": "refractive index and optical absorption", "method": {"name": "r²SCAN+rVV10 by independent particles, moved to HSE06's gap, without excitons, local fields, phonons or spin–orbit coupling", "program": "dft", "known_error": "In our tests on three crystals of molecules or rare-gas atoms the refractive index was 6 to 9% too high, partly because their relaxed cells are denser than the measured ones."}, "notes": ["Local fields, which are strong in a molecule or a molecular ion, would lower the index most along its bonds, and can halve the birefringence.", "The onsets rest on HSE06's gap, which is too narrow in such crystals, and leave out excitons, which lower a real edge and so take back much of that error, or reverse it. In our two tests, that gap lay 0.3 and 0.4 eV above the measured edge of absorption.", "Coordinates of k are in the reciprocal axes of the conventional cell."], "caution": "The crystal's structure or ground state is in some doubt; see the notes after the results.", "structure": {"cell": {"a": 5.014, "b": 6.192, "c": 8.493}, "sites": [["N", "4a", 0.0824, 0.006, 0.3463], ["N", "4a", 0.0829, 0.8505, 0.877], ["O", "4a", 0.0236, 0.4066, 0.5022], ["O", "4a", 0.0052, 0.72, 0.7819], ["O", "4a", 0.0646, 0.8911, 0.4482]], "relaxed_in": "r²SCAN+rVV10", "starting_structure": "a calculated one from the Materials Project"}, "values": {"refractive_index_at_long_wavelengths": 1.85, "electronic_permittivity": 3.44, "refractive_index_at_589_nm": 1.99, "refractive_index_at_589_nm_by_polarisation": {"along a": 2.14, "along b": 1.96, "along c": 1.86}, "birefringence_at_long_wavelengths": 0.175, "birefringence_at_589_nm": 0.277, "abbe_number": 5.4, "onset_of_direct_absorption_at_1_per_μm_eV": 2.81, "onset_above_band_gap_eV": 0.07, "onset_of_direct_absorption_at_10_per_μm_eV": 2.92, "direct_absorption_at_589_nm_per_μm": 0, "efficiency_of_an_ideal_solar_cell_0.5_μm_thick_by_direct_absorption_percent": 5.4}, "ground_state": {"method": "r²SCAN+rVV10", "program": "dft", "energy_above_hull_meV_per_atom": 168, "magnetic_order": "none"}, "notes_on_the_results": {"notes": ["Every transition is moved up by 1.30 eV, which makes the least direct gap 2.79 eV, as in HSE06. The band gap in HSE06 is 2.74 eV, and without phonons nothing is absorbed between the two.", "The transition across r²SCAN+rVV10's least direct gap, at a point near k = (0, 0.25, 0), is forbidden or nearly so: its Kane energy 2|p|²/m is under 0.01 eV. The first transition at that point whose mean Kane energy is 1 eV or more lies 2.28 eV higher.", "The polarisations' onsets lie close together: their spread, from where one reaches 1 per μm to where all do, is 0.02 eV.", "Up to 10 eV, the mean ε₂, smoothed, has peaks of 4.4 at 3.1 eV, 11 at 5.2 eV and 6.2 at 7.5 eV.", "Sunlight (AM1.5G) offers 3.7 mA/cm² above the band gap of 2.74 eV, of which a film 500 nm thick on a mirror, with no reflection at its front, absorbs 2.4. With only the radiative loss of a perfect absorber with that gap, a film's efficiency would be 5.4%.", "The remaining notes are on the crystal's structure and ground state.", "Learned potentials relaxed some other structures of this formula and put them higher, and DFT didn't calculate them, so one may still be lower.", "In our tests on crystals of molecules, so narrow a gap in r²SCAN+rVV10 was typically 25 to 40% narrower than HSE06's, which may itself be too narrow."]}, "run_times": {"this_property": ["HSE06 single point with band energies (20 atoms, 64 k-points, bands at 1 k-point): 70 s on 16 vCPUs (AMD EPYC).", "r²SCAN+rVV10 single point with independent-particle optics, 2 runs (20 atoms, 72 k-points): 38 s (1 k-point for the optics, 26 empty bands) and 2.9 min (58 empty bands) on 4 vCPUs (AMD EPYC).", "Together these used 33 vCPU-minutes."]}}